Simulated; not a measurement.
{"formula": "CuGeO3", "space_group": "Pmma", "property": "band gap", "method": {"name": "HSE06, without phonons or spin–orbit coupling", "program": "our DFT code", "known_error": "In our tests on nine magnetic oxides of copper, HSE06's gap was always wider than the measured one, by 1.4 eV on average."}, "notes": ["Whether the gap is direct is judged in the zone of the magnetic cell, which is twice as large as the crystal's primitive cell and folds its bands.", "Excitations within a partly filled d shell can absorb light far below this gap.", "The remaining notes are on the crystal's structure and ground state.", "r²SCAN+rVV10 can choose the wrong magnetic order, or give one to a crystal that really has none."], "structure": {"cell": {"a": 8.23, "b": 2.947, "c": 4.819}, "sites": [["Cu", "2a", 0, 0, 0], ["Ge", "2f", 0.25, 0.5, 0.4337], ["O", "2e", 0.25, 0, 0.6403], ["O", "4j", 0.0776, 0.5, 0.2222]], "relaxed_in": "r²SCAN+rVV10", "starting_structure": "a calculated one from the Materials Project"}, "values": {"band_gap_eV": 3.87, "gap_type": "direct", "least_direct_gap_eV": 3.87, "sizes_of_the_largest_moments_within_atomic_spheres_μB": {"Cu": 0.76}}, "measured": ["The measured optical gap is about 3.5 eV, at an unstated temperature, from the absorption edge, taken here to be of the form with space group Pmma (quoted by Otto, arXiv:1705.00526, 2017).", "A measured optical gap includes the effect of vibrations, which usually narrow it, by as much as 1 eV in the widest gaps. The exciton's binding lowers it too, and only some calculations include that. It can lie above a calculated one where the gap is indirect or forbidden, or where it is read from a Tauc plot, which depends on the kind of transition that is assumed.", "Measured on Cu6Ge6O18 (dehydrated dioptase type, R-3): band gap 3.47 eV (powder, 300 K, UV-VIS reflectance)."], "ground_state": {"method": "r²SCAN+rVV10", "program": "our DFT code", "energy_above_hull_meV_per_atom": 61, "band_gap_eV": 1.65, "magnetic_order": "antiferromagnetic"}, "notes_on_the_results": {"notes": ["The remaining notes are on the crystal's structure and ground state.", "The crystal's relaxation began in space group Pbam with 80 atoms in the primitive cell, and ended within 0.03 Å of the higher symmetry of space group Pmma.", "An estimate puts this formula's other structure higher. It rests on a stored DFT result in VASP's r²SCAN+rVV10, shifted by a fit to the scale of our DFT code's r²SCAN+rVV10. Only the shift depends on a structure that a learned potential relaxed."]}, "run_times": {"this_property": ["Our DFT code, HSE06 single point with band energies (20 atoms, 32 k-points, bands at 3 k-points, spin-polarised): 29 s on 16 vCPUs (AMD EPYC)."]}}